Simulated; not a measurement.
{"formula": "Ag2Ga13", "space_group": "R-3m", "property": "electric field gradients and quadrupole couplings", "method": {"name": "r²SCAN", "program": "dft", "known_error": "In our tests on 74 crystals, 83 quadrupole couplings of various elements lay typically 10% from the measured ones, and within 25% four times in five, though small ones can be far off."}, "notes": ["The gradients are for atoms at rest. Vzz is the tensor's principal value of largest size. A coupling is the size of eQVzz/h, for the isotope's tabulated quadrupole moment Q (Stone, IAEA, INDC(NDS)-0833, 2021). A site's number counts its element's sites in the structure's order."], "caution": "Some of these results are doubtful; see the notes after them.", "values": {"sites": {"Ag": {"Vzz_1e21_V_per_m2": -2.35, "asymmetry": 0.0}, "Ga1": {"Vzz_1e21_V_per_m2": -4.69, "asymmetry": 0.0, "Vzz_axis": "along c", "isotope": "69Ga", "quadrupole_coupling_size_MHz": 19.4, "highest_NQR_line_MHz": 9.7}, "Ga2": {"Vzz_1e21_V_per_m2": -4.75, "asymmetry": 0.66, "Vzz_axis": "at 13° to its shortest bond (to Ga)", "isotope": "69Ga", "quadrupole_coupling_size_MHz": 19.6, "highest_NQR_line_MHz": 10.5}, "Ga3": {"Vzz_1e21_V_per_m2": -3.08, "asymmetry": 0.71, "Vzz_axis": "towards a neighbouring Ag", "isotope": "69Ga", "quadrupole_coupling_size_MHz": 12.7, "highest_NQR_line_MHz": 6.88}}}, "structure": {"cell": {"a": 7.58, "c": 17.38}, "sites": [["Ag", "6c", 0, 0, 0.2598], ["Ga", "3a", 0, 0, 0], ["Ga", "18h", 0.1204, 0.8796, 0.3968], ["Ga", "18h", 0.1251, 0.8749, 0.1308]], "relaxed_in": "r²SCAN", "starting_structure": "a calculated one from the Alexandria database"}, "ground_state": {"method": "r²SCAN", "program": "dft", "energy_above_hull_meV_per_atom": 111, "magnetic_order": "none"}, "notes_on_the_results": {"notes": ["By Löwdin's projections, Ga1's p orbital along the axis of Vzz holds 0.61 electrons, and the two across it 0.51 each on average; Ga2's p orbital along the axis of Vzz holds 0.75 electrons, and the two across it 0.66 each on average; Ga3's p orbital along the axis of Vzz holds 0.72 electrons, and the two across it 0.62 each on average. These counts move charge from anions to cations, so they compare only between sites with like neighbours, and to about 0.03 electron. In our tests an imbalance of under 0.2 electron followed the gradient poorly.", "At Ag, a coarser mesh of k-points may change the gradient by up to a quarter, or by 0.04 × 10²¹ V/m² where it is small."]}, "run_times": {"this_property": ["r²SCAN single point with electric field gradients, 2 runs (15 atoms): 9 s (7×7×7 k-mesh) and 23 s (9×9×9 k-mesh) on 16 vCPUs (Intel Xeon).", "r²SCAN single point (15 atoms, 7×7×7 k-mesh): 17 s on 16 vCPUs (Intel Xeon).", "Together these used 13 vCPU-minutes."]}}